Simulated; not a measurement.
{"film": "amorphous Zr₂Al₂O₇", "guest": "Cr", "charge": "+3", "method": "Plane-wave PAW DFT in our DFT code, at Γ, in fixed periodic cells with one added atom of the guest. Many starts were proposed by a learned potential, and r²SCAN found every structure here, with a cutoff of 330 eV, coarse grids and a held total spin. Energies are single points at those structures, with a free spin and the program's search for lower electronic states, in r²SCAN, r²SCAN+rVV10 and PBEsol at 570 eV, and in HSE06 and DD-PBE0 at 510 eV. (The cutoffs are smooth, and the program's warnings quote their upper ends, 10% higher.) Another method may prefer another site, spin or path than r²SCAN's. DD-PBE0 is PBE0 with 1/ε∞ of exact exchange, here 0.26. A full shell with a wide gap was tested for a magnetic state only in r²SCAN. There is no spin–orbit coupling, and no thermal or zero-point term. A cell's highest filled and lowest empty Kohn–Sham levels are given where they lie at the guest, shifted for its images, which can put them outside the gap.", "cells": "The film is modelled by 6 periodic cells, with no surface, which were chosen from 8 for a low energy and a wide gap. First the learned potential PET-MAD-S 1.6 quenched them from the melt at a median rate of about 60 K/ps, with springs to keep hot anions from pairing. r²SCAN, in an earlier build of our DFT code, then aged each by keeping whichever of over 100 local disturbances lowered it, and r²SCAN+rVV10 relaxed it to zero stress. This record uses 2 of them.", "check_against_measurements": "This film and charge haven't been checked. In the method's main check, which it missed, singly charged ions' barriers in SiO₂ and As₂Se₃ were about a quarter too low. Six looser comparisons were from 56% too low to 31% too high, and four disputed or doubtful measurements were missed by factors of 2 to 9.", "known_errors": "Cells' barriers scatter by a median 21% of their mean. A missed chain leaves a barrier too high, and a missed site too low. Searched twice as hard from another seed, 11 barriers under 2.8 eV moved by a mean of 7% (37% at worst). Higher ones are usually too high: 11 moved by a mean of 12% (39% at worst), mostly downwards. The RPA, at r²SCAN's structures, differed from 113 full shells' barriers by a mean of 4%, and VASP's r²SCAN from 14 barriers by 1%. In cells four times as large, 9 barriers at charge +1 moved by a mean of 1.4%, and 3 other saddles weren't found again. Real films have rarer and deeper traps, and other defects, than a few small cells do.", "film_alone": {"atoms_in_a_cell": {"Al": 20, "O": 70, "Zr": 20}, "density_g_per_cm3": 4.74, "r²SCAN_permittivity_at_Γ_as_a_median_of_three_cells": {"static": 15.85, "optical": 3.91}, "gap_at_Γ_eV": {"r²SCAN": 4.27, "r²SCAN+rVV10": 4.26, "PBEsol": 3.74, "HSE06": 5.4, "DD-PBE0": 6.26}}, "definitions": "A cell's barrier is the highest top on the lowest chain of hops found that takes the guest from its lowest site to a site at least 10 Å away, and counts from the lowest site. The search, in r²SCAN, pulled the guest from the low sites in many directions, ran elastic bands between some of them, converged the saddles that mattered, and relaxed to both sides of each. The other methods were run only at the first site and r²SCAN's one or two highest tops, so they can miss their own highest. It's that atom's own barrier, with no field and no other defect. The charge is the whole cell's, and the barrier has no correction for its images. The film's strain energy is that of its atoms as they stand, with the guest taken away, over the untouched film. Its lasting change compares the last site with the first, each emptied and relaxed. Two of the film's atoms count as bonded up to 0.33 Å over their covalent radii's sum, unless both are Si, Ge, B or P and they share two or more N, O or C neighbours. A bond is listed as broken or made only if their distance also changes by over 0.5 Å, and a metal's contacts with metals, Si or Ge aren't listed.", "this_charge's_mean_energy_over_the_stablest_at_mid-gap_eV": {"r²SCAN": 0.0, "HSE06": 0.0}, "mean_barrier_eV": {"r²SCAN": 4.91, "r²SCAN+rVV10": 4.93, "PBEsol": 4.33, "HSE06": 4.83, "DD-PBE0": 4.87}, "methods_spread_percent_of_r²SCAN's": 12, "methods_agree_on_the_cells'_order": true, "rates": {"about": "log₁₀ of the rate a second of such a move, from each method's mean barrier, with an assumed prefactor of 10¹³ a second, no field, and the film and the charge unchanged. An error of 0.2 eV is 1.5 powers of ten at 400 °C.", "100 °C": {"r²SCAN": -53.3, "r²SCAN+rVV10": -53.6, "PBEsol": -45.5, "HSE06": -52.2, "DD-PBE0": -52.8, "r²SCAN's_slowest_and_fastest_cells": [-66.0, -40.5]}, "400 °C": {"r²SCAN": -23.8, "r²SCAN+rVV10": -23.9, "PBEsol": -19.4, "HSE06": -23.2, "DD-PBE0": -23.5, "r²SCAN's_slowest_and_fastest_cells": [-30.8, -16.6]}}, "by_cell": {"cell 1": {"search": "12 paths that a learned potential proposed, 212 pulls and 10 bands met 156 sites and 55 converged saddles, in 10,478 force calls, of which the last 5,314 gained little or nothing.", "barrier_eV": {"r²SCAN": 3.96, "r²SCAN+rVV10": 4.0, "PBEsol": 3.35, "HSE06": 3.73, "DD-PBE0": 3.77}, "r²SCAN": {"lowest_site": {"film's_bonds_changed": {"broken": {"Zr–O": 1}, "made": {"Al–O": 1}}, "neighbours_Å": "O 1.92, O 1.92, O 1.96, O 1.99, O 2.01, O 2.08", "guest's_Bader_charge_e": 1.8, "cell's_moment_μB": 3.0, "guest's_Hirshfeld_moment_μB": 2.62, "highest_filled_level": {"over_the_film's_valence_edge_eV": 0.27, "share_on_the_guest": 0.67}, "lowest_empty_level": {"over_the_film's_valence_edge_eV": 3.24, "share_on_the_guest": 0.39}, "film's_strain_energy_eV": 5.14, "atoms_within_3.6_Å_of_the_guest_xyz": "O -1.85 -0.50 -0.10; O -0.25 0.47 -1.85; O -0.03 -0.55 1.88; O 1.06 -1.64 -0.36; O 1.76 0.87 -0.42; O -0.35 1.88 0.82; Al 0.91 -2.00 1.40; Al 0.41 1.28 2.38; Zr 0.35 2.45 -1.34; Zr -2.30 0.59 -1.90; O 2.16 0.97 2.19; Zr 3.02 -0.82 -1.10; Zr -2.14 -2.10 1.41; O -1.73 2.56 -1.29; O -0.30 -3.19 1.41; O -0.28 -1.91 -2.97"}, "highest_top": {"distance_from_the_lowest_site_Å": 4.3, "film's_bonds_changed_since_then": {"broken": {"Al–O": 4, "Zr–O": 2}, "made": {"Al–O": 3, "Zr–O": 3}}, "neighbours_Å": "O 1.74, O 1.75, O 1.81, O 2.56", "guest's_Bader_charge_e": 1.69, "cell's_moment_μB": 3.0, "guest's_Hirshfeld_moment_μB": 2.65, "highest_filled_level": {"over_the_film's_valence_edge_eV": 0.21, "share_on_the_guest": 0.69}, "lowest_empty_level": {"over_the_film's_valence_edge_eV": 1.87, "share_on_the_guest": 0.58}, "film's_strain_energy_eV": 6.32, "atoms_within_3.6_Å_of_the_guest_xyz": "O 0.07 -1.72 -0.27; O -1.00 1.15 -0.87; O 1.62 0.54 0.58; O 0.47 -0.53 -2.46; O -0.68 1.18 2.49; Zr 1.17 0.19 2.62; Al 1.33 -1.92 -1.75; O -2.70 0.07 1.19; Al -2.02 1.70 1.39; O 0.01 -1.56 2.61; Zr -1.60 0.02 -2.61; O 2.85 -1.45 -0.93; Zr -0.81 -3.12 0.88; Zr -0.13 3.25 -1.09; O -3.00 -0.90 -1.44; O -1.33 3.14 0.61; Zr 2.53 2.36 0.42; O 1.97 2.49 -1.46"}, "hops": [{"top_eV": 2.98, "neighbours_at_the_top_Å": "O 1.75, O 1.85, O 1.95, O 1.95", "next_site_eV": 1.42, "neighbours_there_Å": "O 1.88, O 1.92, O 1.98, O 2.03, O 2.03, O 2.04", "guest_moves_Å": 2.7, "film's_largest_move_Å": 0.6}, {"top_eV": 3.4, "neighbours_at_the_top_Å": "O 1.89, O 1.91, O 1.94, O 1.95, O 2.37, O 2.51, O 2.63, Zr 2.74", "next_site_eV": 1.87, "neighbours_there_Å": "O 1.93, O 1.94, O 1.98, O 2.00, O 2.04, O 2.09", "guest_moves_Å": 1.6, "film's_largest_move_Å": 1.5}, {"top_eV": 3.74, "top_is": "the highest point of a pull or a band, as no saddle converged", "neighbours_at_the_top_Å": "O 1.90, O 1.92, O 1.95, O 2.02, O 2.27, O 2.46", "next_site_eV": 2.16, "neighbours_there_Å": "O 1.90, O 1.90, O 1.93, O 2.00, O 2.01", "guest_moves_Å": 2.9, "film's_largest_move_Å": 1.5, "lesser_sites_passed": 4}, {"top_eV": 3.96, "neighbours_at_the_top_Å": "O 1.74, O 1.75, O 1.81, O 2.56", "next_site_eV": 1.79, "neighbours_there_Å": "O 1.88, O 1.92, O 1.94, O 1.96, O 2.07, O 2.25", "guest_moves_Å": 4.5, "film's_largest_move_Å": 1.3, "lesser_sites_passed": 6}, {"top_eV": 3.83, "neighbours_at_the_top_Å": "O 1.74, O 1.91, O 1.98, O 1.99, O 2.59, Zr 2.73", "next_site_eV": 0.03, "neighbours_there_Å": "O 1.94, O 1.96, O 1.97, O 1.98, O 1.98, O 2.10", "guest_moves_Å": 7.0, "film's_largest_move_Å": 1.3, "lesser_sites_passed": 6}, {"top_eV": 3.57, "neighbours_at_the_top_Å": "O 1.91, O 1.99, O 2.09, O 2.10, O 2.11, O 2.21", "next_site_eV": 1.86, "neighbours_there_Å": "O 1.93, O 1.96, O 1.96, O 2.06, O 2.16, O 2.16", "guest_moves_Å": 2.6, "film's_largest_move_Å": 2.2, "lesser_sites_passed": 1}], "film's_bonds_changed_at_the_end": {"broken": {"Al–O": 4, "Zr–O": 2}, "made": {"Al–O": 4, "Zr–O": 4}}, "lasting_change_in_the_film_eV": 2.16}}, "cell 2": {"search": "5 paths that a learned potential proposed, 168 pulls and 6 bands met 160 sites and 22 converged saddles, in 9,816 force calls, of which the last 5,118 gained little or nothing.", "barrier_eV": {"r²SCAN+rVV10": 5.87, "PBEsol": 5.3, "HSE06": 5.92, "DD-PBE0": 5.97}, "r²SCAN": {"lowest_site": {"film's_bonds_changed": {"broken": {"Al–O": 2, "Zr–O": 8}, "made": {"Al–O": 3, "Zr–O": 8}}, "neighbours_Å": "O 1.91, O 1.93, O 2.02, O 2.05, O 2.07, O 2.13", "guest's_Bader_charge_e": 1.88, "cell's_moment_μB": 3.0, "guest's_Hirshfeld_moment_μB": 2.71, "highest_filled_level": {"over_the_film's_valence_edge_eV": 0.29, "share_on_the_guest": 0.68}, "lowest_empty_level": {"over_the_film's_valence_edge_eV": 3.37, "share_on_the_guest": 0.6}, "film's_strain_energy_eV": 6.07, "atoms_within_3.6_Å_of_the_guest_xyz": "O 0.94 1.05 -1.28; O -1.31 1.35 0.46; O 1.09 0.29 1.68; O 1.62 -1.20 -0.34; O -0.70 -1.52 1.21; O -1.44 -0.10 -1.57; Al -2.49 1.11 -0.83; Zr 0.62 -2.87 0.46; Zr 2.72 0.12 -1.84; Zr 0.22 -1.13 3.16; Zr 3.12 -0.74 1.18; Al 1.18 2.64 -1.92; O 3.24 1.22 0.43; Zr -1.76 1.99 2.28; Al -1.29 -0.63 -3.21; Zr 1.94 2.14 2.11"}, "highest_top": {"distance_from_the_lowest_site_Å": 1.5, "film's_bonds_changed_since_then": {"broken": {"Al–O": 3, "Zr–O": 8}, "made": {"Al–O": 3, "Zr–O": 6}}, "neighbours_Å": "O 1.86, O 1.92, O 1.99, O 2.00, O 2.15, O 2.46", "guest's_Bader_charge_e": 1.8, "cell's_moment_μB": 3.0, "guest's_Hirshfeld_moment_μB": 2.64, "highest_filled_level": {"over_the_film's_valence_edge_eV": -0.08, "share_on_the_guest": 0.58}, "lowest_empty_level": {"over_the_film's_valence_edge_eV": 2.64, "share_on_the_guest": 0.62}, "film's_strain_energy_eV": 9.74, "atoms_within_3.6_Å_of_the_guest_xyz": "O -1.54 0.78 -0.68; O 0.26 -0.72 -1.76; O -0.56 -1.83 0.52; O 1.73 -0.51 0.86; O 0.99 1.75 -0.76; O -0.63 1.85 1.50; Al -1.03 0.41 -2.27; Zr 2.10 1.47 0.80; Al -2.04 2.05 0.42; Zr 1.00 -2.22 1.93; Zr 0.06 -2.77 -1.50; O -2.02 -2.35 -1.32; O -0.35 -1.35 3.06; Al -2.32 -2.43 0.49; O 1.77 1.14 2.88"}, "hops": [{"neighbours_at_the_top_Å": "O 1.86, O 1.92, O 1.99, O 2.00, O 2.15, O 2.46", "next_site_eV": 2.46, "neighbours_there_Å": "O 1.91, O 1.93, O 1.94, O 1.95, O 2.10", "guest_moves_Å": 1.4, "film's_largest_move_Å": 3.4, "lesser_sites_passed": 3}, {"top_eV": 3.87, "neighbours_at_the_top_Å": "O 1.85, O 1.87, O 1.88, O 2.24, O 2.41", "next_site_eV": 0.68, "neighbours_there_Å": "O 1.89, O 1.94, O 1.98, O 2.04, O 2.19", "guest_moves_Å": 2.1, "film's_largest_move_Å": 2.6, "lesser_sites_passed": 3}, {"top_eV": 3.57, "neighbours_at_the_top_Å": "O 1.80, O 1.91, O 1.92, O 2.02, O 2.59", "next_site_eV": 0.79, "neighbours_there_Å": "O 1.88, O 1.95, O 1.96, O 1.98, O 2.04, O 2.09", "guest_moves_Å": 4.0, "film's_largest_move_Å": 2.5, "lesser_sites_passed": 4}, {"top_eV": 2.4, "neighbours_at_the_top_Å": "O 1.85, O 1.87, O 1.94, O 2.04, O 2.55, O 2.59", "next_site_eV": 1.58, "neighbours_there_Å": "O 1.95, O 1.96, O 1.97, O 2.01, O 2.04, O 2.06", "guest_moves_Å": 2.4, "film's_largest_move_Å": 0.9, "lesser_sites_passed": 2}, {"top_eV": 3.87, "neighbours_at_the_top_Å": "O 1.84, O 1.85, O 1.96, O 2.05, O 2.27", "next_site_eV": 1.59, "neighbours_there_Å": "O 1.89, O 1.90, O 1.90, O 1.99, O 2.02", "guest_moves_Å": 3.0, "film's_largest_move_Å": 2.4, "lesser_sites_passed": 3}, {"top_eV": 4.41, "top_is": "the highest point of a pull or a band, as no saddle converged", "neighbours_at_the_top_Å": "O 1.78, O 1.87, O 2.02, O 2.08, O 2.22", "next_site_eV": 4.16, "neighbours_there_Å": "O 1.84, O 1.92, O 1.97, O 1.99, O 2.08", "guest_moves_Å": 1.5, "film's_largest_move_Å": 1.6, "lesser_sites_passed": 2}], "film's_bonds_changed_at_the_end": {"broken": {"Al–O": 9, "Zr–O": 12}, "made": {"Al–O": 7, "Zr–O": 18}}, "lasting_change_in_the_film_eV": 1.82}}}, "doubts": ["Some of these results are doubtful; see the notes after them."], "notes_on_the_results": {"doubts": ["In cell 1 the guest leaves the film damaged, so a lower way probably exists, which may be a collective one.", "In cell 2 the guest leaves the film damaged, so a lower way probably exists, which may be a collective one."]}, "run_times": ["further relaxations at one charge, in r²SCAN at the searches' cutoff, in our DFT code, 2 runs (111 atoms): 123 to 138 s each on one H100.", "a stretch of the search for hops, in r²SCAN at the searches' cutoff, in our DFT code, 4 runs (111 atoms): 683 to 1,091 s each on one H100.", "searches for saddles and their ends with a learned potential, and not DFT, 4 runs (111 atoms): 640 to 883 s each on one shared H100.", "saddles from proposed paths, in r²SCAN at the searches' cutoff, in our DFT code, 2 runs (111 atoms): 304 to 439 s each on one H100.", "bands that could complete a lower chain, in r²SCAN at the searches' cutoff, in our DFT code, 2 runs (111 atoms): 71 to 152 s each on one H100.", "single points in r²SCAN, with the search for lower states, in our DFT code, 8 runs (110 to 111 atoms): 84 to 654 s each on 8 vCPUs (AMD EPYC 9755).", "single points in r²SCAN, then r²SCAN+rVV10, then PBEsol, with the search for lower states, in our DFT code, 5 runs (111 atoms): 178 to 329 s each on 8 vCPUs (AMD EPYC 9755).", "single points in HSE06, then DD-PBE0, with the search for lower states, in our DFT code, 5 runs (111 atoms): 25 to 36 s each on one H100.", "relaxations of the film with the guest taken out, in r²SCAN at the searches' cutoff, in our DFT code, 2 runs (110 atoms): 257 to 347 s each on 4 vCPUs (AMD EPYC 9755)."]}